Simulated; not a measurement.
{"formula": "Cs5AtBr4", "space_group": "Immm", "property": "band gap", "method": {"name": "HSE06, without phonons or spin–orbit coupling, but for the values that name the coupling", "program": "dft", "known_error": "We have no test against measurement on compounds of At, and in our tests on ten ionic halides to which it gave 4 to 6 eV, HSE06 was 1.1 to 2.6 eV narrower than the measured band gap."}, "notes": ["The change that spin–orbit coupling makes to the gap is from HSE06 made self-consistent with it.", "Coordinates of k are in the reciprocal axes of the conventional cell.", "The remaining notes are on the crystal's structure and ground state.", "Nearly all the compounds of At from which the hull is built are copies of like elements' compounds, so a missing competing phase is likelier than usual.", "Spin–orbit coupling, left out unless a result names it, is strong in At. In our r²SCAN tests it raised four astatides' formation energies by 0.2 eV per At atom, lowered KAtF₄'s by as much, and narrowed the astatides' gaps by up to 0.9 eV."], "values": {"band_gap_eV": 4.51, "gap_type": "indirect", "valence_top_at": "zone-boundary point k = (0.5, 0, 0.5)", "conduction_bottom_at": "Γ", "least_direct_gap_eV": 4.56, "least_direct_gap_at": "Γ", "band_gap_with_spin_orbit_eV": 3.78, "gap_type_with_spin_orbit": "direct, or nearly so", "least_direct_gap_with_spin_orbit_eV": 3.78}, "structure": {"cell": {"a": 5.182, "b": 7.381, "c": 25.962}, "sites": [["Cs", "2a", 0, 0, 0], ["Cs", "4i", 0, 0, 0.1972], ["Cs", "4i", 0, 0, 0.3896], ["At", "2d", 0.5, 0, 0.5], ["Br", "4j", 0.5, 0, 0.1002], ["Br", "4j", 0.5, 0, 0.2942]], "relaxed_in": "r²SCAN+rVV10", "starting_structure": "a guess, made by putting other elements into another crystal's structure, with its cell estimated from like compounds, by learned potentials and a fit to DFT's volumes"}, "ground_state": {"method": "r²SCAN+rVV10", "program": "dft", "energy_above_hull_meV_per_atom": 52, "band_gap_eV": 3.97, "band_gap_with_spin_orbit_eV": 3.29, "magnetic_order": "none"}, "run_times": {"this_property": ["HSE06 single point with band energies, 2 runs (10 atoms, 15 k-points): 19 s (bands at 1 k-point) and 35 s (bands at 5 k-points) on 16 vCPUs (Intel Xeon).", "HSE06+SOC single point with band energies (10 atoms, 15 k-points, bands at 1 k-point): 5.6 min on 32 vCPUs (Intel Xeon).", "Together these used 3.2 vCPU-hours."]}}